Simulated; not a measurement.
{"formula": "Na2NiF5", "space_group": "C2/c", "property": "lattice thermal conductivity", "of": {"temperature_K": 300}, "method": {"name": "the phonons' Boltzmann equation with three-phonon, four-phonon and isotope scattering but none by spins, and wave-like tunnelling between branches, on forces from r²SCAN+U", "program": "The DFT code, phono3py 4.13 and FourPhonon 1.3, with our own scripts for the force constants", "known_error": "In our tests near 300 K, some in PBEsol, crystals that were too anharmonic for this method or had imaginary modes came out at 0.3 to 4 times the measured value."}, "notes": ["The crystal is taken as perfectly ordered, and any mixing of its elements on one kind of site, as in a solid solution, would usually lower the conductivity, and greatly if their masses differ widely.", "The forces are those of the antiferromagnetic state that was calculated, at 0 K. Heat that the spins carry is left out, and so is their scattering of phonons. That scattering would lower the lattice's part, above all where the spins are disordered. In our test at 300 K, MnF₂, MnO and MnTe, and NiO and Fe₂O₃ with a U, came out at 0.7 to 1.4 times their measured conductivities, but Cr₂O₃ at 3.4 times.", "An element's sites are numbered in the order in which the structure lists them.", "Wavevectors q are in the reciprocal axes of the conventional cell.", "The remaining notes are on the crystal's structure and ground state.", "In our tests on five chlorides and bromides, the gap in r²SCAN with a U was up to 1.5 eV too narrow. We have tested no fluoride, whose gap may be several eV too narrow.", "r²SCAN+U can choose the wrong magnetic order, or give one to a crystal that really has none."], "caution": "Some of these results are doubtful; see the notes after them.", "values": {"conductivity_W_per_m_K": null}, "structure": {"cell": {"a": 11.472, "b": 5.203, "c": 7.484, "beta": 115.88}, "sites": [["Na", "8f", 0.1391, 0.4914, 0.2717], ["Ni", "4a", 0, 0, 0], ["F", "4e", 0, 0.157, 0.25], ["F", "8f", 0.0724, 0.2961, 0.9692], ["F", "8f", 0.1592, 0.1367, 0.6376]], "relaxed_in": "r²SCAN+U (U = 2.4 eV on Ni)", "starting_structure": "a calculated one from the Alexandria database"}, "ground_state": {"method": "r²SCAN+U", "program": "dft", "energy_above_hull_meV_per_atom": 9, "magnetic_order": "antiferromagnetic"}, "notes_on_the_results": {"notes": ["The conductivity isn't settled, since at 300 K the calculated widths of its phonons are on average 9.2% of their frequencies, and we trust this perturbation theory only up to 8%. The fitted force constants give no imaginary phonon.", "The solution itself came to 1.18 W/(m K), as a mean over directions. That and the figures below may be far off, and count as no values. In our tests, crystals that were too anharmonic mostly came out at 0.4 to 0.9 times their measured conductivities, but CuI at 4 times. The force constants were fitted to the forces in 86 randomly displaced supercells, with Born charges found by perturbation theory with PBEsol+U, on the crystal as relaxed in that, with a U of 6.2 eV on Ni.", "By direction, the solution came to 1.15 W/(m K) along a, 1.10 along b and 1.38 along c, and its principal values are 1.04, 1.10 and 1.39. The lowest lies 8° from the normal to b and c.", "The heat capacity is 2.78 MJ/(m³ K). In displacements as large as classical thermal motion's, the cubic forces are 21% of the harmonic ones. The strongest bonds set that figure, which says little of a loosely held atom. Over all the modes, most of which carry little heat, the phonons' widths are on average 9.2% of their frequencies. Four-phonon collisions make 27% of the scattering of those that carry the heat.", "Half of the heat is carried by phonons below 44 cm⁻¹, and nine tenths below 234, in a spectrum that reaches 652 and whose widest gap runs from 440 to 539. Half is carried by free paths of over 3.8 nm, in modes that hold 0.94% of the heat capacity. Half is carried by phonons that are faster than 2.2 km/s, and half by those that live longer than 1.4 ps. These medians follow whichever modes still carry the heat, so more scattering can raise them.", "By frequency, in steps of 50 cm⁻¹ from zero, the shares of the heat are 54, 16, 10, 6, 5, 3 and 2%, with 4% above 350. By branch, counted from the lowest at each wavevector, the first 6 carry 16, 38, 8, 4, 3 and 3%, and the other 42 together 29%.", "These are the 8 modes with the largest shares of the heat on this mesh of 378 wavevectors, each with its number of equivalent wavevectors, its frequency, speed and lifetime, and their joint share: branch 2 at q = (0, 0, 1/7), ×2, 15 cm⁻¹, 4.0 km/s, 17 ps, 6.9%; branch 2 at q = (0, 1/9, 1/7), ×4, 28 cm⁻¹, 2.9 km/s, 8.8 ps, 3.3%; branch 2 at q = (1/3, 0, −1/7), ×2, 31 cm⁻¹, 3.3 km/s, 8.2 ps, 3.2%; branch 2 at q = (1/3, 0, 1/7), ×2, 37 cm⁻¹, 4.3 km/s, 6.6 ps, 2.7%; branch 2 at q = (1/3, 0, −2/7), ×2, 29 cm⁻¹, 3.4 km/s, 9.1 ps, 2.5%; branch 2 at q = (1/3, 1/9, −1/7), ×4, 33 cm⁻¹, 3.0 km/s, 3.5 ps, 1.8%; branch 2 at q = (1/3, 0, 0), ×2, 25 cm⁻¹, 2.1 km/s, 11 ps, 1.6%; branch 2 at q = (2/3, 0, −1/7), ×2, 41 cm⁻¹, 4.1 km/s, 4.5 ps, 1.6%. The modes nearest Γ also stand for the longer waves that the mesh misses, so their shares, and those of the lowest frequencies, depend on the mesh. The four-phonon rates are sampled at random, so the lifetime and share of a mode that is scattered mostly that way can be far off.", "It would be 27% higher without four-phonon scattering, the same with one isotope of each element, and 1% lower by relaxation times, which treat every collision as resisting the flow. Tunnelling between modes gives 42% of it, or 0.49 W/(m K), which is left out of the shares of the heat above. Our own correction for the longest sound waves, which phono3py's mesh samples poorly, gives 7% of the conductivity. In grains of 100 nm, whose walls scatter every phonon, it is 1.11 W/(m K), or 94% as much. That includes 0.49 W/(m K) of tunnelling, which was calculated again with the walls' scattering added to the modes' widths. Of the heat in those grains, tunnelling aside, half is carried below 53 cm⁻¹ and nine tenths below 250, and the lowest three branches carry 58%. With tunnelling, the conductivity within such a grain is 1.04 W/(m K) along a, 1.07 along b and 1.31 along c. Tunnelling isn't calculated again for the mean values without four-phonon scattering and with one isotope of each element, but is held at 0.49 W/(m K).", "By the fitted force constants, the lowest optical mode at Γ is 50 cm⁻¹, with 84% of its kinetic energy on F (52% on F3 and 26% on F1) and 16% on Na; and the lowest mode of the waves that double the cell, at the zone-boundary point q = (1, 0, 0), is 31 cm⁻¹, moving the atoms mostly along c, with 48% of its kinetic energy on F (19% on F3 and 18% on F2), 30% on Ni and 22% on Na. Under 40 cm⁻¹ the fit can be off by tens of cm⁻¹, and can hide a weak instability. A mode can be low because its atoms are heavy, so these shares needn't show which atom is held most loosely.", "At 300 K its phonons are strongly damped. Heat then also shifts their frequencies, which is left out, and can change the value by a third or more.", "A separate calculation of its harmonic spectrum, by frozen waves, found no imaginary mode at its own wavevectors.", "The remaining notes are on the crystal's structure and ground state.", "The crystal lies 9 meV per atom above another structure of this formula, one built by analogy with a form of Na₂MnF₅, in space group P2_1/c."]}, "run_times": {"this_property": ["Drawing of randomly displaced supercells: 2 s on 4 vCPUs (AMD EPYC).", "r²SCAN+U single point, 90 runs (spin-polarised): from 18 s (48 atoms, 12 k-points) to 3.6 min (80 atoms, 8 k-points) on 16 vCPUs, summing to 1.7 h.", "PBEsol+U single point, 4 runs (16 atoms, spin-polarised): from 12 s (30 k-points, light settings) to 23 s (60 k-points) on 4 vCPUs (Intel Xeon), summing to 69 s.", "PBEsol+U single point (16 atoms, 200 k-points, spin-polarised): 11 s on 16 vCPUs (AMD EPYC).", "PBEsol+U search for the lowest filling of the orbitals, 2 runs (16 atoms, 15 k-points, spin-polarised, light settings): 10 to 17 s each on 4 vCPUs (Intel Xeon).", "PBEsol+U relaxation (16 atoms, 60 k-points, spin-polarised, 6 steps): 10 s on 16 vCPUs (Intel Xeon).", "PBEsol+U single point with band energies, 2 runs (16 atoms, 200 k-points, spin-polarised): 18 s (bands at 35 k-points) and 29 s (bands at 152 k-points) on 16 vCPUs (Intel Xeon).", "PBEsol+U DFPT permittivity and Born charges with their ground state (16 atoms, 72 k-points, further k-points of its own for the field's response, spin-polarised): 34 s on 16 vCPUs (AMD EPYC).", "phono3py and FourPhonon, phonon Boltzmann transport with three-phonon scattering and randomly sampled four-phonon processes, after a fit of force constants to given forces (16 atoms, 378 three-phonon q-points): 4.4 min on 16 vCPUs (AMD EPYC).", "Together these used 30 vCPU-hours."]}}